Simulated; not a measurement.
{"formula": "YInVCl6", "space_group": "P-31c", "property": "band gap", "method": {"name": "HSE06, without phonons or spin–orbit coupling", "program": "dft", "known_error": "In our tests on 44 magnetic insulators of 3d metals, HSE06 missed the measured gap, mostly an edge of absorption, by 0.7 eV on average, and was usually too wide."}, "notes": ["HSE06's band edges were sought on its k-mesh, at points where the ground state's bands lie at or near their edges, and where its own levels pointed to a narrower gap. So a place that symmetry doesn't fix is usually taken from those bands, and is only rough.", "Excitations within a partly filled d shell can absorb light far below this gap.", "HSE06 with spin–orbit coupling isn't set up here for magnets.", "Spin–orbit coupling, which is left out, may change this gap.", "Coordinates of k are in the reciprocal axes of the conventional cell.", "The remaining notes are on the crystal's structure and ground state.", "r²SCAN+U+rVV10 can choose the wrong magnetic order, or give one to a crystal that really has none."], "caution": "The crystal's structure or ground state is in some doubt; see the notes after the results.", "values": {"band_gap_eV": 3.86, "gap_type": "indirect", "valence_top_at": "near k = (0.32, 0.32, 0.03)", "conduction_bottom_at": "M", "least_direct_gap_eV": 3.9, "least_direct_gap_at": "near k = (0.33, 0.33, 0.44)", "band_gap_with_spin_orbit_eV": null, "sizes_of_the_largest_moments_within_atomic_spheres_μB": {"V": 2.5}}, "structure": {"cell": {"a": 6.641, "c": 13.663}, "sites": [["Y", "2c", "1/3", "2/3", 0.25], ["In", "2b", 0, 0, 0], ["V", "2d", "2/3", "1/3", 0.25], ["Cl", "12i", 0.0157, 0.3756, 0.6424]], "relaxed_in": "r²SCAN+U+rVV10 (U = 1 eV on V)", "starting_structure": "a calculated one from the Alexandria database"}, "ground_state": {"method": "r²SCAN+U+rVV10", "program": "dft", "energy_above_hull_meV_per_atom": 40, "band_gap_eV": 3.03, "magnetic_order": "antiferromagnetic", "kind_of_order_is_decided_in_this_method": false}, "notes_on_the_results": {"notes": ["The remaining notes are on the crystal's structure and ground state.", "The magnetic order is undecided, since the lowest states are too close to rank with confidence.", "The gap depends on the order: in r²SCAN+U+rVV10 and on the same k-points, another state, with a net moment of 3.0 μB per formula unit, has a gap that is 0.17 eV narrower."]}, "run_times": {"this_property": ["HSE06 single point with band energies (18 atoms, 12 k-points, bands at 5 k-points, spin-polarised): 47 s on 16 vCPUs (AMD EPYC)."]}}